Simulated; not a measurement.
{"series": "dissociative adsorption, as the face changes (reaction: NH₂N(CH₃)₂(g) → NH₂* + N(CH₃)₂*; crystal: GaN; cover of the other sites: none)", "what_changes": "the face", "about": "These values are gathered from the members' own records, and the series may have further members that aren't given here. A pair of members is compared in the methods that have both. The methods disagree on it if two put it in opposite orders, each by more than any stated margin, and it's otherwise too close to tell if one is within that margin. Signs are counted likewise. A percentage is null where the mean size is within the margin. Agreement between methods doesn't show that they're right.", "quantities": [{"quantity": "the barrier from the lowest earlier minimum on the surface to the saddle, in eV", "methods_and_checks": ["Plane-wave PAW DFT on slabs in the DFT code, with no zero-point terms. A learned potential proposed the structures, r²SCAN+rVV10 converged them, and any other method is a single point on those. This sort of step missed our check against measurements. Against 3 measured activation energies of hydrides' and HCl's sticking on Si(001) and Ge(001), with zero-point terms added and the lowest of our mechanisms for each, r²SCAN+rVV10 was off by 0.33 eV on average (98% of their mean size), and too low in each. On the same structures the error was 0.26 eV (77%) in HSE06-D3(BJ), 0.21 eV (62%) in rev-vdW-DF2, 0.19 eV (57%) in RPBE. An apparent activation energy of sticking is only a rough measure of the saddle's energy from the gas. RPBE has no dispersion term, so can put a state that dispersion binds, as it does a large adsorbed molecule, far too high. The methods' agreement is therefore also counted without it."], "members": [{"member": "(000-1)-2×2 with metal adatoms, at an adatom and the nearest rest atom (bare Ga and bare N)", "r²SCAN+rVV10": 1.54, "HSE06-D3(BJ)": 1.8, "rev-vdW-DF2": 1.35, "RPBE": 1.37}, {"member": "(0001)-2×2 with metal adatoms, at an adatom and the nearest rest atom (bare Ga and bare Ga)", "r²SCAN+rVV10": 0.85, "HSE06-D3(BJ)": 1.23, "rev-vdW-DF2": 0.81, "RPBE": 0.79}, {"member": "(10-10), at two bonded surface atoms (bare Ga and bare N)", "note": "Its value was withheld."}], "agreement": {"margin": 0.03, "all methods but RPBE": {"on_each_member's_sign": {"agree": 2, "disagree": 0}, "on_each_pair's_order": {"agree": 1, "disagree": 0}}, "all methods": {"on_each_member's_sign": {"agree": 2, "disagree": 0}, "on_each_pair's_order": {"agree": 1, "disagree": 0}}, "HSE06-D3(BJ) against r²SCAN+rVV10": {"on_each_member's_sign": {"agree": 2, "disagree": 0}, "on_each_pair's_order": {"agree": 1, "disagree": 0}, "mean_difference": 0.32, "mean_absolute_difference_as_percent_of_the_mean_size": 26.8, "mean_absolute_difference_in_changes_between_members_as_percent_of_their_mean_size": 17.4}, "rev-vdW-DF2 against r²SCAN+rVV10": {"on_each_member's_sign": {"agree": 2, "disagree": 0}, "on_each_pair's_order": {"agree": 1, "disagree": 0}, "mean_difference": -0.115, "mean_absolute_difference_as_percent_of_the_mean_size": 9.6, "mean_absolute_difference_in_changes_between_members_as_percent_of_their_mean_size": 21.7}, "RPBE against r²SCAN+rVV10": {"on_each_member's_sign": {"agree": 2, "disagree": 0}, "on_each_pair's_order": {"agree": 1, "disagree": 0}, "mean_difference": -0.115, "mean_absolute_difference_as_percent_of_the_mean_size": 9.6, "mean_absolute_difference_in_changes_between_members_as_percent_of_their_mean_size": 15.9}}}, {"quantity": "the largest rise on the whole way from the reactants to the products, any desorption included, in eV", "methods_and_checks": ["Plane-wave PAW DFT on slabs in the DFT code, with no zero-point terms. A learned potential proposed the structures, r²SCAN+rVV10 converged them, and any other method is a single point on those. This sort of step missed our check against measurements. Against 3 measured activation energies of hydrides' and HCl's sticking on Si(001) and Ge(001), with zero-point terms added and the lowest of our mechanisms for each, r²SCAN+rVV10 was off by 0.33 eV on average (98% of their mean size), and too low in each. On the same structures the error was 0.26 eV (77%) in HSE06-D3(BJ), 0.21 eV (62%) in rev-vdW-DF2, 0.19 eV (57%) in RPBE. An apparent activation energy of sticking is only a rough measure of the saddle's energy from the gas. RPBE has no dispersion term, so can put a state that dispersion binds, as it does a large adsorbed molecule, far too high. The methods' agreement is therefore also counted without it."], "members": [{"member": "(000-1)-2×2 with metal adatoms, at an adatom and the nearest rest atom (bare Ga and bare N)", "r²SCAN+rVV10": 1.54, "HSE06-D3(BJ)": 1.8, "rev-vdW-DF2": 1.35, "RPBE": 1.37}, {"member": "(0001)-2×2 with metal adatoms, at an adatom and the nearest rest atom (bare Ga and bare Ga)", "r²SCAN+rVV10": 0.85, "HSE06-D3(BJ)": 1.23, "rev-vdW-DF2": 0.81, "RPBE": 0.79}, {"member": "(10-10), at two bonded surface atoms (bare Ga and bare N)", "note": "Its value was withheld."}], "agreement": {"margin": 0.03, "all methods but RPBE": {"on_each_member's_sign": {"agree": 2, "disagree": 0}, "on_each_pair's_order": {"agree": 1, "disagree": 0}}, "all methods": {"on_each_member's_sign": {"agree": 2, "disagree": 0}, "on_each_pair's_order": {"agree": 1, "disagree": 0}}, "HSE06-D3(BJ) against r²SCAN+rVV10": {"on_each_member's_sign": {"agree": 2, "disagree": 0}, "on_each_pair's_order": {"agree": 1, "disagree": 0}, "mean_difference": 0.32, "mean_absolute_difference_as_percent_of_the_mean_size": 26.8, "mean_absolute_difference_in_changes_between_members_as_percent_of_their_mean_size": 17.4}, "rev-vdW-DF2 against r²SCAN+rVV10": {"on_each_member's_sign": {"agree": 2, "disagree": 0}, "on_each_pair's_order": {"agree": 1, "disagree": 0}, "mean_difference": -0.115, "mean_absolute_difference_as_percent_of_the_mean_size": 9.6, "mean_absolute_difference_in_changes_between_members_as_percent_of_their_mean_size": 21.7}, "RPBE against r²SCAN+rVV10": {"on_each_member's_sign": {"agree": 2, "disagree": 0}, "on_each_pair's_order": {"agree": 1, "disagree": 0}, "mean_difference": -0.115, "mean_absolute_difference_as_percent_of_the_mean_size": 9.6, "mean_absolute_difference_in_changes_between_members_as_percent_of_their_mean_size": 15.9}}}, {"quantity": "the saddle's energy from the gas, in eV", "methods_and_checks": ["Plane-wave PAW DFT on slabs in the DFT code, with no zero-point terms. A learned potential proposed the structures, r²SCAN+rVV10 converged them, and any other method is a single point on those. This sort of step missed our check against measurements. Against 3 measured activation energies of hydrides' and HCl's sticking on Si(001) and Ge(001), with zero-point terms added and the lowest of our mechanisms for each, r²SCAN+rVV10 was off by 0.33 eV on average (98% of their mean size), and too low in each. On the same structures the error was 0.26 eV (77%) in HSE06-D3(BJ), 0.21 eV (62%) in rev-vdW-DF2, 0.19 eV (57%) in RPBE. An apparent activation energy of sticking is only a rough measure of the saddle's energy from the gas. RPBE has no dispersion term, so can put a state that dispersion binds, as it does a large adsorbed molecule, far too high. The methods' agreement is therefore also counted without it."], "members": [{"member": "(000-1)-2×2 with metal adatoms, at an adatom and the nearest rest atom (bare Ga and bare N)", "r²SCAN+rVV10": -0.58, "HSE06-D3(BJ)": -0.35, "rev-vdW-DF2": -0.45, "RPBE": 0.31}, {"member": "(0001)-2×2 with metal adatoms, at an adatom and the nearest rest atom (bare Ga and bare Ga)", "r²SCAN+rVV10": -0.78, "HSE06-D3(BJ)": -0.44, "rev-vdW-DF2": -0.56, "RPBE": 0.38}, {"member": "(10-10), at two bonded surface atoms (bare Ga and bare N)", "note": "Its value was withheld."}], "agreement": {"margin": 0.03, "all methods but RPBE": {"on_each_member's_sign": {"agree": 2, "disagree": 0}, "on_each_pair's_order": {"agree": 1, "disagree": 0}}, "all methods": {"on_each_member's_sign": {"agree": 0, "disagree": 2}, "on_each_pair's_order": {"agree": 0, "disagree": 1}}, "HSE06-D3(BJ) against r²SCAN+rVV10": {"on_each_member's_sign": {"agree": 2, "disagree": 0}, "on_each_pair's_order": {"agree": 1, "disagree": 0}, "mean_difference": 0.285, "mean_absolute_difference_as_percent_of_the_mean_size": 41.9, "mean_absolute_difference_in_changes_between_members_as_percent_of_their_mean_size": 55.0}, "rev-vdW-DF2 against r²SCAN+rVV10": {"on_each_member's_sign": {"agree": 2, "disagree": 0}, "on_each_pair's_order": {"agree": 1, "disagree": 0}, "mean_difference": 0.175, "mean_absolute_difference_as_percent_of_the_mean_size": 25.7, "mean_absolute_difference_in_changes_between_members_as_percent_of_their_mean_size": 45.0}, "RPBE against r²SCAN+rVV10": {"on_each_member's_sign": {"agree": 0, "disagree": 2}, "on_each_pair's_order": {"agree": 0, "disagree": 1}, "mean_difference": 1.02, "mean_absolute_difference_as_percent_of_the_mean_size": 150.7, "mean_absolute_difference_in_changes_between_members_as_percent_of_their_mean_size": 135.0}}}, {"quantity": "the adsorption energy, in eV", "methods_and_checks": ["Plane-wave PAW DFT on slabs in the DFT code, with no zero-point terms. A learned potential proposed the structures, r²SCAN+rVV10 converged them, and any other method is a single point on those. This sort of step missed our check against measurements. Against 3 measured activation energies of hydrides' and HCl's sticking on Si(001) and Ge(001), with zero-point terms added and the lowest of our mechanisms for each, r²SCAN+rVV10 was off by 0.33 eV on average (98% of their mean size), and too low in each. On the same structures the error was 0.26 eV (77%) in HSE06-D3(BJ), 0.21 eV (62%) in rev-vdW-DF2, 0.19 eV (57%) in RPBE. An apparent activation energy of sticking is only a rough measure of the saddle's energy from the gas. RPBE has no dispersion term, so can put a state that dispersion binds, as it does a large adsorbed molecule, far too high. The methods' agreement is therefore also counted without it."], "members": [{"member": "(000-1)-2×2 with metal adatoms, at an adatom and the nearest rest atom (bare Ga and bare N)", "r²SCAN+rVV10": -2.12, "HSE06-D3(BJ)": -2.15, "rev-vdW-DF2": -1.8, "RPBE": -1.05}, {"member": "(0001)-2×2 with metal adatoms, at an adatom and the nearest rest atom (bare Ga and bare Ga)", "r²SCAN+rVV10": -1.63, "HSE06-D3(BJ)": -1.66, "rev-vdW-DF2": -1.38, "RPBE": -0.41}, {"member": "(10-10), at two bonded surface atoms (bare Ga and bare N)", "note": "Its own record lists a doubt.", "r²SCAN+rVV10": -2.32, "HSE06-D3(BJ)": -2.29, "rev-vdW-DF2": -2.1, "RPBE": -1.05}], "agreement": {"margin": 0.03, "all methods but RPBE": {"on_each_member's_sign": {"agree": 3, "disagree": 0}, "on_each_pair's_order": {"agree": 3, "disagree": 0}}, "all methods": {"on_each_member's_sign": {"agree": 3, "disagree": 0}, "on_each_pair's_order": {"agree": 2, "disagree": 0, "too_close_to_tell": 1}}, "HSE06-D3(BJ) against r²SCAN+rVV10": {"on_each_member's_sign": {"agree": 3, "disagree": 0}, "on_each_pair's_order": {"agree": 3, "disagree": 0}, "mean_difference": -0.01, "mean_absolute_difference_as_percent_of_the_mean_size": 1.5, "mean_absolute_difference_in_changes_between_members_as_percent_of_their_mean_size": 8.7}, "rev-vdW-DF2 against r²SCAN+rVV10": {"on_each_member's_sign": {"agree": 3, "disagree": 0}, "on_each_pair's_order": {"agree": 3, "disagree": 0}, "mean_difference": 0.263, "mean_absolute_difference_as_percent_of_the_mean_size": 13.0, "mean_absolute_difference_in_changes_between_members_as_percent_of_their_mean_size": 14.5}, "RPBE against r²SCAN+rVV10": {"on_each_member's_sign": {"agree": 3, "disagree": 0}, "on_each_pair's_order": {"agree": 2, "disagree": 0, "too_close_to_tell": 1}, "mean_difference": 1.19, "mean_absolute_difference_as_percent_of_the_mean_size": 58.6, "mean_absolute_difference_in_changes_between_members_as_percent_of_their_mean_size": 29.0}}}, {"quantity": "the reaction energy, in eV", "methods_and_checks": ["Plane-wave PAW DFT on slabs in the DFT code, with no zero-point terms. A learned potential proposed the structures, r²SCAN+rVV10 converged them, and any other method is a single point on those. This sort of step missed our check against measurements. Against 3 measured activation energies of hydrides' and HCl's sticking on Si(001) and Ge(001), with zero-point terms added and the lowest of our mechanisms for each, r²SCAN+rVV10 was off by 0.33 eV on average (98% of their mean size), and too low in each. On the same structures the error was 0.26 eV (77%) in HSE06-D3(BJ), 0.21 eV (62%) in rev-vdW-DF2, 0.19 eV (57%) in RPBE. An apparent activation energy of sticking is only a rough measure of the saddle's energy from the gas. RPBE has no dispersion term, so can put a state that dispersion binds, as it does a large adsorbed molecule, far too high. The methods' agreement is therefore also counted without it."], "members": [{"member": "(000-1)-2×2 with metal adatoms, at an adatom and the nearest rest atom (bare Ga and bare N)", "r²SCAN+rVV10": -2.61, "HSE06-D3(BJ)": -2.8, "rev-vdW-DF2": -2.35, "RPBE": -1.74}, {"member": "(0001)-2×2 with metal adatoms, at an adatom and the nearest rest atom (bare Ga and bare Ga)", "r²SCAN+rVV10": -3.58, "HSE06-D3(BJ)": -3.59, "rev-vdW-DF2": -3.15, "RPBE": -2.61}, {"member": "(10-10), at two bonded surface atoms (bare Ga and bare N)", "note": "Its own record lists a doubt.", "r²SCAN+rVV10": -2.19, "HSE06-D3(BJ)": -2.21, "rev-vdW-DF2": -2.0, "RPBE": -1.09}], "agreement": {"margin": 0.03, "all methods but RPBE": {"on_each_member's_sign": {"agree": 3, "disagree": 0}, "on_each_pair's_order": {"agree": 3, "disagree": 0}}, "all methods": {"on_each_member's_sign": {"agree": 3, "disagree": 0}, "on_each_pair's_order": {"agree": 3, "disagree": 0}}, "HSE06-D3(BJ) against r²SCAN+rVV10": {"on_each_member's_sign": {"agree": 3, "disagree": 0}, "on_each_pair's_order": {"agree": 3, "disagree": 0}, "mean_difference": -0.0733, "mean_absolute_difference_as_percent_of_the_mean_size": 2.6, "mean_absolute_difference_in_changes_between_members_as_percent_of_their_mean_size": 12.9}, "rev-vdW-DF2 against r²SCAN+rVV10": {"on_each_member's_sign": {"agree": 3, "disagree": 0}, "on_each_pair's_order": {"agree": 3, "disagree": 0}, "mean_difference": 0.293, "mean_absolute_difference_as_percent_of_the_mean_size": 10.5, "mean_absolute_difference_in_changes_between_members_as_percent_of_their_mean_size": 17.3}, "RPBE against r²SCAN+rVV10": {"on_each_member's_sign": {"agree": 3, "disagree": 0}, "on_each_pair's_order": {"agree": 3, "disagree": 0}, "mean_difference": 0.98, "mean_absolute_difference_as_percent_of_the_mean_size": 35.1, "mean_absolute_difference_in_changes_between_members_as_percent_of_their_mean_size": 16.5}}}]}